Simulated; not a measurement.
{"material": "Ir(111) on CaTiO₃(100) (orthorhombic perovskite structure)", "family": "metal films on oxides and halides", "design": {"metal": "Ir(111)", "substrate": "CaTiO3(100)"}, "interface": "Ir(111) on CaTiO₃(100) (orthorhombic perovskite structure)", "metal_structure": "fcc", "model": "A clean film on a clean face, at 0 K. It is strained to a common cell with at least six of its atoms to a layer, and never to a smaller one or a multiple of that, even where the two lattices match, so it usually meets the face at many different sites. The work of adhesion is the work to part them, or twice the metal's surface energy if that is less. The contact angle follows from it by the Young–Dupré equation.", "method": "r²SCAN+rVV10 with PAW at 450 eV, in the DFT code. The learned potential PET-MAD searched for the face's reconstruction and the film's placing, and DFT relaxed the lowest that it found, with the ceramic's lower half held and the film's outer layers rigid. There is no dipole correction. Each material's crystal and surface energy, and an insulator's band edges, were calculated once beforehand, and aren't among this design's timed runs.", "check_against_measurements": {"summary": "The work of adhesion was compared with published wetting, mostly read at second hand (Harding 1970, Ogino 1973, Li 1992, Gladkikh 2015, and others). Nearly all is of liquid drops, whose works were divided by 0.78, the median ratio of the liquids' measured tensions to the calculated surface energies. On 46 pairs, changes were 0.73 J/m² off, against 0.84 for predicting none, but changes of substrate alone were no better than predicting none, and Fe, Co and Ni on silica came out about 1 J/m² too low. So the least change is supported only for a change of metal. A single contact angle, fitted to all pairs, does better, at 0.60. Pairs that reacted in the laboratory were left out, though some are allowed here, such as Ti on MgO. The angle was not scored, and the height and the barrier are unchecked. Three pairs that were found later, on Y₂O₃ and BaTiO₃, were missed by 0.4 to 0.6 J/m², and leave those figures nearly as they are. Only 16 of the listed crystals were compared, so the rest are unchecked, as are films of Sb, Bi and compounds.", "properties": {"work of adhesion": {"bar": "missed, with an error in a change of 0.73 J/m² where at most 0.45 was allowed, and 73% of signs right where 80% were needed", "least_change_taken_as_resolved": "0.8 J/m²"}}, "failed": {"a work of adhesion's change between two substrates": "an error in a change of 0.68 J/m², against a bar of 0.45 and 0.60 for predicting no change"}}, "warnings": ["A barrier below about 1 eV may be no barrier at all, since r²SCAN's Fermi level stops near its own conduction edge, which lies up to 0.8 eV below HSE06's.", "There is no Hubbard U, and no spin unless the metal is a magnet, so electrons that pass to the oxide's cations are poorly described."], "work_of_adhesion_J_per_m2": 1.07, "work_to_part_J_per_m2": 1.07, "work_to_part_before_sides_relax_J_per_m2": 1.43, "work_to_part_by_PET_MAD_J_per_m2": 0.7, "given_back_as_sides_relax_J_per_m2": {"film": 0.09, "ceramic": 0.27}, "contact_angle_degrees": 129, "metal_surface_energy_J_per_m2": 2.91, "ceramic_surface_energy_mean_of_both_faces_J_per_m2": 1.37, "first_layer_above_highest_ceramic_atom_angstrom": 2.05, "first_layer_to_nearest_ceramic_atom": {"Ir–O": {"least_angstrom": 2.08, "mean_angstrom": 2.8, "film_atoms": 20, "film_atoms_near_the_least": 6, "near_means_within_angstrom": 0.35}, "Ir–Ca": {"least_angstrom": 2.91, "mean_angstrom": 3.52, "film_atoms": 20, "film_atoms_near_the_least": 6, "near_means_within_angstrom": 0.35}, "Ir–Ti": {"least_angstrom": 3.15, "mean_angstrom": 3.61, "film_atoms": 20, "film_atoms_near_the_least": 10, "near_means_within_angstrom": 0.35}}, "in_the_top_angstrom_of_a_cell_of_the_bare_face": "4 O, 1 Ca and 2 Ti", "area_angstrom2": 122.1, "film_principal_strains": [-0.0133, -0.028], "angle_as_laid_between_film_shortest_in_plane_bond_and_face_shortest_repeat_degrees": 0.0, "k_mesh": [5, 1, 1], "electron_barrier_with_HSE06_edges_eV": 0.57, "ceramic_HSE06_gap_on_its_mesh_eV": 3.94, "barrier_range_over_the_middle_atoms_eV": 0.52, "barrier_definition": "The bulk's HSE06 conduction edge, lined up on the electrostatic potential at the slab's middle atoms, less the slab's r²SCAN+rVV10 Fermi level. The range is the span of those atoms' line-ups. That span is between single sites of a thin, relaxed slab, and isn't the mean's error. In 173 test designs the innermost atoms alone moved the mean by at most about 0.25 eV.", "bulk_HSE06_and_r2SCAN_edges_seconds_on_16_CPUs": 83, "crystals": ["CaTiO₃ is indexed in Pnma, with a = 5.435 Å, b = 7.608 Å, c = 5.350 Å, as DFT relaxed it. It started from the Crystallography Open Database's entry 1567488, which PET-MAD relaxed first."], "structure_relaxed_by_PET_MAD": {"cell_angstrom": [[0.0, 5.35, 0.0], [-22.823, 0.0, 0.0], [0.0, 0.0, 29.909]], "elements": ["O", "O", "O", "O", "O", "O", "Ca", "Ca", "Ca", "O", "O", "O", "Ti", "Ti", "Ti", "Ti", "Ti", "Ti", "O", "O", "O", "Ca", "Ca", "Ca", "O", "O", "O", "O", "O", "O", "O", "O", "O", "O", "O", "O", "Ca", "Ca", "Ca", "O", "O", "O", "Ti", "Ti", "Ti", "Ti", "Ti", "Ti", "O", "O", "O", "Ca", "Ca", "Ca", "O", "O", "O", "O", "O", "O", "O", "O", "O", "O", "O", "O", "Ca", "Ca", "Ca", "O", "O", "O", "Ti", "Ti", "Ti", "Ti", "Ti", "Ti", "O", "O", "O", "Ca", "Ca", "Ca", "O", "O", "O", "O", "O", "O", "O", "O", "O", "O", "O", "O", "Ca", "Ca", "Ca", "O", "O", "O", "Ti", "Ti", "Ti", "Ti", "Ti", "Ti", "O", "O", "O", "Ca", "Ca", "Ca", "O", "O", "O", "O", "O", "O", "Ir", "Ir", "Ir", "Ir", "Ir", "Ir", "Ir", "Ir", "Ir", "Ir", "Ir", "Ir", "Ir", "Ir", "Ir", "Ir", "Ir", "Ir", "Ir", "Ir", "Ir", "Ir", "Ir", "Ir", "Ir", "Ir", "Ir", "Ir", "Ir", "Ir", "Ir", "Ir", "Ir", "Ir", "Ir", "Ir", "Ir", "Ir", "Ir", "Ir", "Ir", "Ir", "Ir", "Ir", "Ir", "Ir", "Ir", "Ir", "Ir", "Ir", "Ir", "Ir", "Ir", "Ir", "Ir", "Ir", "Ir", "Ir", "Ir", "Ir", "Ir", "Ir", "Ir", "Ir", "Ir", "Ir", "Ir", "Ir", "Ir", "Ir", "Ir", "Ir", "Ir", "Ir", "Ir", "Ir", "Ir", "Ir", "Ir", "Ir"], "positions_angstrom": [[-3.908, 1.726, 5.5], [-11.515, 1.726, 5.5], [-19.123, 1.726, 5.5], [-7.503, 1.726, 5.5], [-15.111, 1.726, 5.5], [-22.719, 1.726, 5.5], [-1.901, 2.681, 6.242], [-9.509, 2.681, 6.242], [-17.117, 2.681, 6.242], [-5.705, 4.988, 6.15], [-13.313, 4.988, 6.15], [-20.921, 4.988, 6.15], [-22.739, 0.257, 6.456], [-7.523, 0.257, 6.456], [-15.131, 0.257, 6.456], [-3.887, 0.257, 6.456], [-11.495, 0.257, 6.456], [-19.103, 0.257, 6.456], [-1.902, 0.121, 6.401], [-9.509, 0.121, 6.401], [-17.117, 0.121, 6.401], [-5.705, 2.774, 6.592], [-13.313, 2.774, 6.592], [-20.921, 2.774, 6.592], [-3.572, 3.74, 7.515], [-11.18, 3.74, 7.515], [-18.788, 3.74, 7.515], [-0.231, 3.74, 7.515], [-7.838, 3.74, 7.515], [-15.446, 3.74, 7.515], [-4.096, 1.06, 8.074], [-11.704, 1.06, 8.074], [-19.312, 1.06, 8.074], [-7.314, 1.06, 8.074], [-14.922, 1.06, 8.074], [-22.53, 1.06, 8.074], [-1.902, 5.338, 8.905], [-9.51, 5.338, 8.905], [-17.118, 5.338, 8.905], [-5.706, 3.09, 9.055], [-13.313, 3.09, 9.055], [-20.921, 3.09, 9.055], [-0.005, 2.808, 9.106], [-7.613, 2.808, 9.106], [-15.221, 2.808, 9.106], [-3.799, 2.808, 9.106], [-11.406, 2.808, 9.106], [-19.014, 2.808, 9.106], [-1.902, 2.283, 9.19], [-9.509, 2.283, 9.19], [-17.117, 2.283, 9.19], [-5.706, 0.095, 9.478], [-13.313, 0.095, 9.478], [-20.921, 0.095, 9.478], [-3.496, 4.233, 10.292], [-11.104, 4.233, 10.292], [-18.712, 4.233, 10.292], [-0.308, 4.233, 10.292], [-7.916, 4.233, 10.292], [-15.524, 4.233, 10.292], [-4.08, 1.564, 10.808], [-11.696, 1.56, 10.808], [-19.3, 1.548, 10.803], [-7.321, 1.562, 10.81], [-14.938, 1.563, 10.804], [-22.54, 1.547, 10.801], [-1.935, 2.735, 11.558], [-9.505, 2.772, 11.579], [-17.09, 2.731, 11.557], [-5.7, 4.967, 11.825], [-13.318, 4.967, 11.821], [-20.92, 4.949, 11.78], [-22.822, 0.079, 11.912], [-7.595, 0.124, 11.962], [-15.206, 0.108, 11.946], [-3.815, 0.112, 11.954], [-11.42, 0.122, 11.957], [-19.021, 0.077, 11.913], [-1.884, 0.38, 12.024], [-9.508, 0.396, 12.072], [-17.13, 0.376, 12.02], [-5.702, 2.688, 12.124], [-13.316, 2.69, 12.11], [-20.921, 2.697, 12.03], [-3.502, 3.725, 12.997], [-11.153, 3.719, 12.985], [-18.736, 3.642, 12.938], [-0.282, 3.643, 12.941], [-7.866, 3.727, 12.998], [-15.513, 3.717, 12.987], [-4.052, 1.027, 13.569], [-11.685, 1.053, 13.585], [-19.281, 0.884, 13.619], [-7.33, 1.063, 13.584], [-14.967, 1.017, 13.57], [-22.554, 0.887, 13.619], [-1.821, -0.018, 14.471], [-9.51, 0.094, 14.53], [-17.187, -0.02, 14.462], [-5.652, 2.937, 14.542], [-13.361, 2.929, 14.532], [-20.916, 2.838, 14.422], [-0.056, 2.678, 14.464], [-7.65, 2.842, 14.585], [-15.31, 2.804, 14.555], [-3.711, 2.82, 14.571], [-11.374, 2.838, 14.57], [-18.963, 2.682, 14.464], [-1.899, 2.2, 14.684], [-9.51, 2.36, 14.746], [-17.117, 2.194, 14.674], [-5.662, 0.004, 14.924], [-13.357, -0.006, 14.922], [-20.916, -0.164, 14.975], [-3.441, 4.295, 15.656], [-11.339, 4.384, 15.572], [-18.83, 4.075, 15.637], [-0.165, 4.073, 15.638], [-7.677, 4.393, 15.583], [-15.575, 4.273, 15.651], [-9.506, 3.303, 17.853], [-9.509, 6.013, 17.85], [-11.756, 4.646, 17.597], [-14.027, 3.33, 17.835], [-11.76, 7.315, 17.718], [-14.051, 6.037, 17.831], [-16.281, 4.666, 17.629], [-18.636, 3.383, 17.604], [-16.319, 7.334, 17.784], [-18.633, 6.05, 17.789], [-20.906, 4.7, 17.9], [-23.191, 3.39, 17.601], [-20.919, 7.355, 17.765], [-23.189, 6.075, 17.774], [-25.541, 4.662, 17.645], [-27.798, 3.305, 17.84], [-25.496, 7.342, 17.785], [-27.784, 6.037, 17.832], [-7.243, 4.647, 17.605], [-7.228, 7.316, 17.703], [-7.961, 3.331, 19.988], [-7.958, 5.998, 19.981], [-10.251, 4.67, 20.01], [-12.523, 3.335, 19.972], [-10.253, 7.344, 20.033], [-12.516, 5.99, 19.965], [-14.811, 4.675, 20.009], [-17.11, 3.351, 19.931], [-14.82, 7.354, 20.03], [-17.083, 5.995, 19.952], [-19.37, 4.692, 20.023], [-21.675, 3.345, 20.012], [-19.362, 7.383, 19.951], [-21.666, 6.033, 20.026], [-23.973, 4.684, 19.908], [-26.226, 3.34, 20.009], [-23.934, 7.383, 19.954], [-26.216, 6.009, 19.985], [-28.533, 4.68, 19.985], [-28.513, 7.355, 20.028], [-6.438, 3.343, 22.196], [-6.438, 6.018, 22.196], [-8.72, 4.68, 22.196], [-11.003, 3.343, 22.196], [-8.72, 7.356, 22.196], [-11.003, 6.018, 22.196], [-13.285, 4.68, 22.196], [-15.568, 3.343, 22.196], [-13.285, 7.356, 22.196], [-15.568, 6.018, 22.196], [-17.85, 4.68, 22.196], [-20.132, 3.343, 22.196], [-17.85, 7.356, 22.196], [-20.132, 6.018, 22.196], [-22.414, 4.68, 22.196], [-24.697, 3.343, 22.196], [-22.414, 7.356, 22.196], [-24.697, 6.018, 22.196], [-26.979, 4.68, 22.196], [-26.979, 7.356, 22.196], [-9.481, 3.343, 24.409], [-9.481, 6.018, 24.409], [-11.764, 4.68, 24.409], [-14.046, 3.343, 24.409], [-11.764, 7.356, 24.409], [-14.046, 6.018, 24.409], [-16.328, 4.68, 24.409], [-18.611, 3.343, 24.409], [-16.328, 7.356, 24.409], [-18.611, 6.018, 24.409], [-20.893, 4.68, 24.409], [-23.175, 3.343, 24.409], [-20.893, 7.356, 24.409], [-23.175, 6.018, 24.409], [-25.458, 4.68, 24.409], [-27.74, 3.343, 24.409], [-25.458, 7.356, 24.409], [-27.74, 6.018, 24.409], [-7.199, 4.68, 24.409], [-7.199, 7.356, 24.409]]}, "structure_relaxed_by_DFT": {"cell_angstrom": [[0.0, 5.35, 0.0], [-22.823, 0.0, 0.0], [0.0, 0.0, 29.909]], "elements": ["O", "O", "O", "O", "O", "O", "Ca", "Ca", "Ca", "O", "O", "O", "Ti", "Ti", "Ti", "Ti", "Ti", "Ti", "O", "O", "O", "Ca", "Ca", "Ca", "O", "O", "O", "O", "O", "O", "O", "O", "O", "O", "O", "O", "Ca", "Ca", "Ca", "O", "O", "O", "Ti", "Ti", "Ti", "Ti", "Ti", "Ti", "O", "O", "O", "Ca", "Ca", "Ca", "O", "O", "O", "O", "O", "O", "O", "O", "O", "O", "O", "O", "Ca", "Ca", "Ca", "O", "O", "O", "Ti", "Ti", "Ti", "Ti", "Ti", "Ti", "O", "O", "O", "Ca", "Ca", "Ca", "O", "O", "O", "O", "O", "O", "O", "O", "O", "O", "O", "O", "Ca", "Ca", "Ca", "O", "O", "O", "Ti", "Ti", "Ti", "Ti", "Ti", "Ti", "O", "O", "O", "Ca", "Ca", "Ca", "O", "O", "O", "O", "O", "O", "Ir", "Ir", "Ir", "Ir", "Ir", "Ir", "Ir", "Ir", "Ir", "Ir", "Ir", "Ir", "Ir", "Ir", "Ir", "Ir", "Ir", "Ir", "Ir", "Ir", "Ir", "Ir", "Ir", "Ir", "Ir", "Ir", "Ir", "Ir", "Ir", "Ir", "Ir", "Ir", "Ir", "Ir", "Ir", "Ir", "Ir", "Ir", "Ir", "Ir", "Ir", "Ir", "Ir", "Ir", "Ir", "Ir", "Ir", "Ir", "Ir", "Ir", "Ir", "Ir", "Ir", "Ir", "Ir", "Ir", "Ir", "Ir", "Ir", "Ir", "Ir", "Ir", "Ir", "Ir", "Ir", "Ir", "Ir", "Ir", "Ir", "Ir", "Ir", "Ir", "Ir", "Ir", "Ir", "Ir", "Ir", "Ir", "Ir", "Ir"], "positions_angstrom": [[-3.908, 1.726, 5.5], [-11.515, 1.726, 5.5], [-19.123, 1.726, 5.5], [-7.503, 1.726, 5.5], [-15.111, 1.726, 5.5], [-22.719, 1.726, 5.5], [-1.901, 2.681, 6.242], [-9.509, 2.681, 6.242], [-17.117, 2.681, 6.242], [-5.705, 4.988, 6.15], [-13.313, 4.988, 6.15], [-20.921, 4.988, 6.15], [-22.739, 0.257, 6.456], [-7.523, 0.257, 6.456], [-15.131, 0.257, 6.456], [-3.887, 0.257, 6.456], [-11.495, 0.257, 6.456], [-19.103, 0.257, 6.456], [-1.902, 0.121, 6.401], [-9.509, 0.121, 6.401], [-17.117, 0.121, 6.401], [-5.705, 2.774, 6.592], [-13.313, 2.774, 6.592], [-20.921, 2.774, 6.592], [-3.572, 3.74, 7.515], [-11.18, 3.74, 7.515], [-18.788, 3.74, 7.515], [-0.231, 3.74, 7.515], [-7.838, 3.74, 7.515], [-15.446, 3.74, 7.515], [-4.096, 1.06, 8.074], [-11.704, 1.06, 8.074], [-19.312, 1.06, 8.074], [-7.314, 1.06, 8.074], [-14.922, 1.06, 8.074], [-22.53, 1.06, 8.074], [-1.902, 5.338, 8.905], [-9.51, 5.338, 8.905], [-17.118, 5.338, 8.905], [-5.706, 3.09, 9.055], [-13.313, 3.09, 9.055], [-20.921, 3.09, 9.055], [-0.005, 2.808, 9.106], [-7.613, 2.808, 9.106], [-15.221, 2.808, 9.106], [-3.799, 2.808, 9.106], [-11.406, 2.808, 9.106], [-19.014, 2.808, 9.106], [-1.902, 2.283, 9.19], [-9.509, 2.283, 9.19], [-17.117, 2.283, 9.19], [-5.706, 0.095, 9.478], [-13.313, 0.095, 9.478], [-20.921, 0.095, 9.478], [-3.496, 4.233, 10.292], [-11.104, 4.233, 10.292], [-18.712, 4.233, 10.292], [-0.308, 4.233, 10.292], [-7.916, 4.233, 10.292], [-15.524, 4.233, 10.292], [-4.09, 1.571, 10.777], [-11.705, 1.565, 10.787], [-19.315, 1.553, 10.773], [-7.312, 1.564, 10.787], [-14.927, 1.572, 10.776], [-22.527, 1.553, 10.774], [-1.93, 2.734, 11.562], [-9.511, 2.788, 11.603], [-17.09, 2.735, 11.564], [-5.695, 4.973, 11.818], [-13.323, 4.974, 11.817], [-20.921, 4.945, 11.766], [-22.817, 0.082, 11.897], [-7.599, 0.133, 11.968], [-15.2, 0.117, 11.928], [-3.818, 0.116, 11.929], [-11.421, 0.133, 11.97], [-19.025, 0.083, 11.898], [-1.883, 0.39, 11.976], [-9.509, 0.413, 12.056], [-17.134, 0.391, 11.975], [-5.713, 2.692, 12.121], [-13.303, 2.694, 12.122], [-20.918, 2.691, 12.032], [-3.493, 3.744, 12.97], [-11.166, 3.757, 12.992], [-18.743, 3.663, 12.926], [-0.276, 3.658, 12.924], [-7.853, 3.755, 12.99], [-15.524, 3.745, 12.968], [-4.043, 1.052, 13.529], [-11.693, 1.104, 13.56], [-19.293, 0.904, 13.578], [-7.325, 1.101, 13.561], [-14.973, 1.055, 13.529], [-22.547, 0.899, 13.581], [-1.827, -0.018, 14.384], [-9.507, 0.139, 14.53], [-17.188, -0.014, 14.378], [-5.637, 2.968, 14.516], [-13.381, 2.97, 14.52], [-20.92, 2.852, 14.4], [-0.053, 2.684, 14.45], [-7.628, 2.873, 14.603], [-15.32, 2.828, 14.539], [-3.697, 2.826, 14.542], [-11.391, 2.876, 14.608], [-18.964, 2.692, 14.456], [-1.895, 2.196, 14.612], [-9.509, 2.44, 14.724], [-17.123, 2.201, 14.606], [-5.632, 0.013, 14.85], [-13.382, 0.022, 14.856], [-20.918, -0.176, 14.876], [-3.403, 4.313, 15.591], [-11.377, 4.473, 15.531], [-18.801, 4.107, 15.585], [-0.214, 4.095, 15.585], [-7.638, 4.467, 15.53], [-15.611, 4.319, 15.586], [-9.508, 3.295, 17.71], [-9.51, 6.018, 17.714], [-11.756, 4.647, 17.57], [-14.042, 3.318, 17.692], [-11.766, 7.32, 17.6], [-14.054, 6.042, 17.694], [-16.294, 4.672, 17.569], [-18.649, 3.402, 17.563], [-16.325, 7.335, 17.66], [-18.632, 6.068, 17.67], [-20.918, 4.715, 17.755], [-23.193, 3.4, 17.552], [-20.917, 7.364, 17.644], [-23.192, 6.079, 17.663], [-25.54, 4.666, 17.586], [-27.797, 3.309, 17.694], [-25.498, 7.339, 17.66], [-27.784, 6.043, 17.69], [-7.254, 4.647, 17.564], [-7.23, 7.32, 17.608], [-7.967, 3.33, 19.851], [-7.969, 6.002, 19.854], [-10.25, 4.669, 19.863], [-12.527, 3.334, 19.843], [-10.262, 7.347, 19.896], [-12.526, 5.995, 19.845], [-14.807, 4.676, 19.865], [-17.104, 3.349, 19.815], [-14.822, 7.357, 19.881], [-17.092, 5.999, 19.833], [-19.376, 4.695, 19.885], [-21.672, 3.352, 19.869], [-19.373, 7.378, 19.826], [-21.674, 6.039, 19.889], [-23.968, 4.696, 19.804], [-26.236, 3.342, 19.862], [-23.944, 7.386, 19.827], [-26.232, 6.017, 19.853], [-28.528, 4.679, 19.84], [-28.524, 7.358, 19.891], [-6.443, 3.342, 22.073], [-6.443, 6.018, 22.073], [-8.726, 4.68, 22.073], [-11.008, 3.342, 22.073], [-8.726, 7.355, 22.073], [-11.008, 6.018, 22.073], [-13.29, 4.68, 22.073], [-15.573, 3.342, 22.073], [-13.29, 7.355, 22.073], [-15.573, 6.018, 22.073], [-17.855, 4.68, 22.073], [-20.137, 3.342, 22.073], [-17.855, 7.355, 22.073], [-20.137, 6.018, 22.073], [-22.42, 4.68, 22.073], [-24.702, 3.342, 22.073], [-22.42, 7.355, 22.073], [-24.702, 6.018, 22.073], [-26.984, 4.68, 22.073], [-26.984, 7.355, 22.073], [-9.487, 3.342, 24.286], [-9.487, 6.018, 24.286], [-11.769, 4.68, 24.286], [-14.051, 3.342, 24.286], [-11.769, 7.355, 24.286], [-14.051, 6.018, 24.286], [-16.334, 4.68, 24.286], [-18.616, 3.342, 24.286], [-16.334, 7.355, 24.286], [-18.616, 6.018, 24.286], [-20.898, 4.68, 24.286], [-23.181, 3.342, 24.286], [-20.898, 7.355, 24.286], [-23.181, 6.018, 24.286], [-25.463, 4.68, 24.286], [-27.745, 3.342, 24.286], [-25.463, 7.355, 24.286], [-27.745, 6.018, 24.286], [-7.204, 4.68, 24.286], [-7.204, 7.355, 24.286]]}, "run_times": ["search of a film's placings with PET-MAD (200 atoms): 200 s on 16 vCPUs (AMD EPYC).", "r²SCAN+rVV10 relaxation of a slab, 5 runs (80 to 200 atoms): 59 to 1,104 s each on 16 vCPUs (AMD EPYC, Intel Xeon).", "r²SCAN+rVV10 levels of a slab (200 atoms): 204 s on 16 vCPUs (AMD EPYC)."]}